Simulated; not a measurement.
{"formula": "Sc2Pt2Ga", "space_group": "C2/c", "property": "relaxed structure and formation energy", "method": {"name": "r²SCAN", "program": "our DFT code", "known_error": "On alloys and other crystals with few anions or none in our tests, it missed measured formation enthalpies by 0.05 eV per atom and volumes by 1.5% on average. Its competing phases and elements may have used any of our builds. Put on one zero, their energies agreed within 0.13 meV per atom in nine of ten, but about one magnetic run in fifty ended in another state."}, "notes": ["A learned potential took the relaxation's first steps, and DFT finished it. No distortion of lower symmetry was looked for, except any that an order of spins or orbitals brings, so the crystal may be unstable against one.", "The values with spin–orbit coupling rest on a further run, with no atom moved. All the others leave it out. In our tests on six compounds, our DFT code and VASP differed by 0.01 eV per atom on average in the coupling's effect on the formation energy.", "The hull is built from a list of measured and predicted phases of these elements, in the same method. Most of those were relaxed by a learned potential and then loosely by DFT, which in a few left the potential's cell as it was.", "In our tests the cohesive energies of 22 transition metals missed by 0.4 eV per atom on average, and a compound carries its elements' errors in proportion.", "The states at the Fermi level are averaged over about 0.1 eV.", "The formation energy is relative to hcp Sc (ferromagnetic in r²SCAN, unlike the real metal; the moments lower that metal by about 40 meV per Sc atom), fcc Pt and α-Ga.", "Our list of phases has no other structure of this formula, so none was compared."], "structure": {"cell": {"a": 9.579, "b": 5.274, "c": 7.411, "beta": 106.41}, "sites": [["Sc", "8f", 0.1545, 0.145, 0.1506], ["Pt", "8f", 0.1297, 0.3716, 0.4966], ["Ga", "4e", 0, 0.7043, 0.25]], "relaxed_in": "r²SCAN", "before_relaxation": {"source": "a calculated one from the Alexandria database", "space_group": "C2/c", "cell": {"a": 9.62, "b": 5.35, "c": 7.388, "beta": 106.43}, "sites": [["Sc", "8f", 0.155, 0.1419, 0.1503], ["Pt", "8f", 0.1298, 0.3743, 0.4946], ["Ga", "4e", 0, 0.7118, 0.25]]}}, "values": {"formation_energy_eV_per_atom": -1.144, "energy_above_hull_meV_per_atom": 76, "cohesive_energy_eV_per_atom": 5.59, "band_gap_eV": 0.0, "states_at_fermi_level_per_eV_per_atom": 0.56, "unenhanced_sommerfeld_coefficient_mJ_per_K2_per_mol_of_atoms": 1.31, "density_g_per_cm3": 10.17, "volume_Å3_per_atom": 17.96, "magnetic_order": "none", "formation_energy_with_spin_orbit_eV_per_atom": -1.132, "band_gap_with_spin_orbit_eV": 0.0, "states_at_fermi_level_with_spin_orbit_per_eV_per_atom": 0.55, "dimensions_of_bonding": 3, "is_polar": false, "nearest_neighbours_Å": {"Pt–Ga": 2.56, "Sc–Pt": 2.78}, "neighbours": {"Sc": "6 Pt at 2.78 to 2.97 Å, 4 Ga at 2.96 to 3.47 Å and 5 Sc at 3.31 to 3.66 Å", "Pt": "2 Ga at 2.56 and 2.58 Å, 2 Pt at 2.63 and 2.84 Å and 6 Sc at 2.78 to 2.97 Å", "Ga": "4 Pt (2 at 2.56 and 2 at 2.58 Å) and 6 Sc (2 at 2.96, 2 at 3.03 and 2 at 3.20 Å)"}, "lowest_mixture_of_other_formulas": [{"formula": "ScPtGa", "space_group": "Pnma", "share_of_atoms": 0.6, "formation_energy_eV_per_atom": -1.152, "structure_is_from": "the Materials Project"}, {"formula": "ScPt", "space_group": "Cmcm", "share_of_atoms": 0.4, "formation_energy_eV_per_atom": -1.32, "structure_is_from": "OQMD"}], "energy_above_that_mixture_meV_per_atom": 76}, "notes_on_the_results": {"notes": ["The ScPt in the mixture lies 15 meV per atom below a measured form, which is in space group Pm-3m (COD 1523662).", "No lower state came from starting with parallel or opposed spins."]}, "run_times": {"relaxation_and_ground_state": ["The learned potential PET-MAD, first guess at the structure, which DFT may not use (10 atoms): 9 s on 4 vCPUs (AMD EPYC).", "Our DFT code, r²SCAN single point, 2 runs (10 atoms): 21 s (192 k-points, light settings) and 29 s (72 k-points, spin-polarised) on 4 vCPUs (Intel Xeon).", "Our DFT code, r²SCAN single point, 9 runs: from 8 s to 25 s (both of those: 10 atoms, 192 k-points, spin-polarised, light settings) on 16 vCPUs, summing to 2.6 min.", "Our DFT code, r²SCAN relaxation (10 atoms, 200 k-points, 8 steps): 14 s on 16 vCPUs (Intel Xeon).", "Our DFT code, r²SCAN single point with band energies (10 atoms, 240 k-points, bands at 388 k-points): 35 s on 16 vCPUs (Intel Xeon).", "Our DFT code, r²SCAN single point with density of states (10 atoms, 108 k-points, 864-point k-mesh for the density of states): 27 s on 16 vCPUs (Intel Xeon).", "Our DFT code, r²SCAN+SOC single point with density of states (10 atoms, 108 k-points, 864-point k-mesh for the density of states): 93 s on 16 vCPUs (Intel Xeon).", "Together these used 91 vCPU-minutes."]}}